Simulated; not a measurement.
{"formula": "LaGaIrO6", "space_group": "P-31c", "property": "band gap and magnetic moments under pressure", "method": {"name": "r²SCAN, from cells of slightly less and more volume with the shape and atoms relaxed, at 0 K", "program": "dft", "known_error": "In our tests of r²SCAN on nine mostly stiff crystals without moments, the gap's dE/d ln V was on average 1.0 eV from the measured one and its dE/dP 7 meV per GPa, though a soft crystal's error per GPa can be many times that, and those tests say nothing of a magnet's slopes."}, "notes": ["The slopes leave out spin–orbit coupling, which can change them.", "The remaining notes are on the crystal's structure and ground state.", "The magnetic orders were compared without spin–orbit coupling, which is strong on Ir, and can change which is lowest.", "r²SCAN can choose the wrong magnetic order, or give one to a crystal that really has none."], "caution": "Some of these results are doubtful; see the notes after them.", "values": {"gap_slope_with_pressure_meV_per_GPa": -3.7, "gap_slope_with_log_volume_eV": 0.53, "least_direct_gap_slope_with_log_volume_eV": 0.24, "log_moment_slope_with_log_volume": 0.08, "hydrostatic_bulk_modulus_GPa": 142}, "structure": {"cell": {"a": 5.153, "c": 10.382}, "sites": [["La", "2b", 0, 0, 0], ["Ga", "2c", "1/3", "2/3", 0.25], ["Ir", "2d", "2/3", "1/3", 0.25], ["O", "12i", 0.0078, 0.3747, 0.6465]], "relaxed_in": "r²SCAN", "starting_structure": "a calculated one from the Alexandria database"}, "ground_state": {"method": "r²SCAN", "program": "dft", "energy_above_hull_meV_per_atom": 11, "band_gap_eV": 0.63, "band_gap_with_spin_orbit_eV": 0.62, "magnetic_order": "antiferromagnetic", "kind_of_order_is_decided_in_this_method": false}, "notes_on_the_results": {"notes": ["With 2% less and more volume (steps of 0.02 in ln V), and the shape and atoms relaxed, in the same magnetic order, the pressure changes by +2.94 and −2.73 GPa, which is a bulk modulus of 142 GPa. Each 1% of volume changes a by 0.23% and c by 0.54%.", "The r²SCAN gap changes by −11 meV when squeezed and by +10 meV when stretched, so dE/d ln V is 0.53 eV and dE/dP is −3.7 meV per GPa.", "The least direct gap changes by −5 meV when squeezed and by +4 meV when stretched, so its dE/d ln V is 0.24 eV and its dE/dP is −1.7 meV per GPa.", "The integral of the spin density's size, which is 0.32 μB per atom, changes by −0.17% when squeezed and by +0.16% when stretched, so d ln m/d ln V is 0.08.", "A slope of under 1 eV in the volume is within the method's error, so even its sign is unsure.", "The remaining notes are on the crystal's structure and ground state.", "The magnetic order is undecided, since the states that were compared may fill their orbitals differently.", "Without a U, the gap in r²SCAN of a compound with moments on an open d shell can be several times too narrow."]}, "run_times": {"this_property": ["r²SCAN relaxation in a fixed cell, 9 runs (36 atoms, 90 k-points, spin-polarised): from 40 s (2 steps) to 77 s (6 steps) on 16 vCPUs (AMD EPYC), summing to 8.1 min.", "r²SCAN single point with band energies, 3 runs (36 atoms, 90 k-points, spin-polarised): from 50 s (bands at 57 k-points) to 80 s (bands at 63 k-points) on 16 vCPUs (AMD EPYC), summing to 3.3 min.", "Together these used 3.0 vCPU-hours."]}}